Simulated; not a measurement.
{"formula": "MnIrPt6", "space_group": "C2/m", "property": "electric field gradients and quadrupole couplings", "method": {"name": "r²SCAN", "program": "dft", "known_error": "These runs use the DFT code's usual PAW data, as the ground state did."}, "notes": ["The gradients are for atoms at rest. Vzz is the tensor's principal value of largest size. A coupling is the size of eQVzz/h, for the isotope's tabulated quadrupole moment Q (Stone, IAEA, INDC(NDS)-0833, 2021). A site's number counts its element's sites in the structure's order.", "Spin–orbit coupling is left out, which can move the gradients at and beside Ir and Pt. In our tests it moved some heavy elements' by next to nothing, and Bi's in Bi₂Se₃ by over half.", "The gradients are those of the magnetic state, whose order, uneven filling of the orbitals or slight distortion can give a site a gradient or an asymmetry that the structure's symmetry forbids. Where it makes a site's atoms differ, the largest is given. An NQR line leaves out the hyperfine field of that order, which would split it.", "The remaining notes are on the crystal's structure and ground state.", "r²SCAN can give a metal moments that are too large, or that the real one lacks, and can choose the wrong order."], "caution": "Some of these results are doubtful; see the notes after them.", "values": {"sites": {"Mn": {"Vzz_1e21_V_per_m2": -0.11, "asymmetry": 0.51, "isotope": "55Mn", "quadrupole_coupling_size_MHz": 0.903, "highest_NQR_line_MHz": 0.259}, "Ir": {"Vzz_1e21_V_per_m2": -2.95, "asymmetry": 0.53, "Vzz_axis": "at 65° to its shortest bond (to Pt)", "isotope": "191Ir", "quadrupole_coupling_size_MHz": 58.1, "highest_NQR_line_MHz": 30.4}, "Pt1": {"Vzz_1e21_V_per_m2": 2.81, "asymmetry": 0.94}, "Pt2": {"Vzz_1e21_V_per_m2": 2.15, "asymmetry": 0.6}, "Pt3": {"Vzz_1e21_V_per_m2": -3.38, "asymmetry": 0.32}}}, "structure": {"cell": {"a": 8.771, "b": 3.914, "c": 7.814, "beta": 116.55}, "sites": [["Mn", "2a", 0, 0, 0], ["Ir", "2c", 0, 0, 0.5], ["Pt", "4i", 0.2488, 0, 0.3739], ["Pt", "4i", 0.2484, 0, 0.8747], ["Pt", "4i", 0.4996, 0, 0.2473]], "relaxed_in": "r²SCAN", "starting_structure": "a calculated one from the Alexandria database"}, "ground_state": {"method": "r²SCAN", "program": "dft", "energy_above_hull_meV_per_atom": 80, "magnetic_order": "antiferromagnetic"}, "notes_on_the_results": {"notes": ["At Ir, a coarser mesh of k-points changes the gradient by 6%.", "By Löwdin's projections in the DFT code, Ir's d orbitals hold 7.92 electrons, and dxy + dx²−y² − (dxz + dyz)/2 − dz² is −0.03, with z along the axis of Vzz. These counts move charge from anions to cations, so they compare only between sites with like neighbours, and to about 0.03 electron. A positive imbalance makes Vzz more positive, but uneven p orbitals, which aren't counted, often outweigh it.", "The gradient at Pt1, Pt2 and Pt3 is what is left of large parts that cancel.", "The gradient at Ir is less sure than the known error says.", "At Mn, Pt1, Pt2 and Pt3, a coarser mesh of k-points may change the gradient by up to a quarter, or by 0.04 × 10²¹ V/m² where it is small.", "We haven't compared a gradient at Pt1, Pt2 and Pt3 with measurement, so the known error doesn't cover it.", "Where the asymmetry is near 1, Vzz's sign and axis say little."]}, "run_times": {"this_property": ["r²SCAN single point with electric field gradients (16 atoms, 768 k-points, spin-polarised): 3.1 min on 16 vCPUs (Intel Xeon).", "r²SCAN single point with electric field gradients on a coarser k-mesh as a check (16 atoms, 420 k-points, spin-polarised): 47 s on 16 vCPUs (Intel Xeon).", "r²SCAN single point (16 atoms, 420 k-points, spin-polarised): 68 s on 16 vCPUs (AMD EPYC).", "Together these used 80 vCPU-minutes."]}}